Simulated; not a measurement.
{"formula": "CaCu2F8", "space_group": "I422", "property": "Seebeck coefficient against doping and temperature", "of": {"carriers": "electrons"}, "method": {"name": "Boltzmann equation at a constant relaxation time, on HSE06's bands with spin–orbit coupling, as our own script fitted them to its levels and r²SCAN's", "program": "The DFT code and BoltzTraP2 26.3.1", "known_error": "In our only tests with gaps over 1 eV in r²SCAN, on three oxides and TiCoSb, whose gaps reach 2.2 eV, it fell short of all 14 measured coefficients, typically by a third."}, "notes": ["BoltzTraP2 interpolated the bands from 95 k-points that symmetry leaves distinct, and misses further points near the edges by about 2 meV.", "Each mass is that of one parabolic band with as many electrons and the same conductivity or Seebeck coefficient.", "The values without an axis are for grains of all orientations side by side.", "While one sign of carrier conducts, the coefficient depends on how the relaxation time changes with energy, and not on its length. The second set of values has scattering in proportion to the density of states, which in doped crystals missed measurements by more, nearly always falling short, and sometimes had the wrong sign.", "Doping only moves the Fermi level in the static crystal's bands, which is crude at 10²¹ per cm³. Phonon drag and polarons are left out, and whether the crystal can be so doped or so heated isn't calculated.", "The remaining notes are on the crystal's structure and ground state.", "In our tests on oxides and fluorides of Cu or Ag that is beyond divalent, the gap in r²SCAN was typically 45 to 65% narrower than HSE06's, which may itself be too wide."], "caution": "Some of these results are doubtful; see the notes after them.", "structure": {"cell": {"a": 5.328, "c": 10.213}, "sites": [["Ca", "2a", 0, 0, 0], ["Cu", "4d", 0, 0.5, 0.25], ["F", "16k", 0.1607, 0.327, 0.8698]], "relaxed_in": "r²SCAN", "starting_structure": "a calculated one from the Alexandria database"}, "values": {"net_doping_per_cm3": [1e+18, 1e+19, 1e+20, 1e+21], "seebeck_coefficient_microvolt_per_K": {"300 K": [-723, -524, -328, -142], "600 K": [-800, -602, -404, -209], "900 K": [-836, -638, -439, -242]}, "seebeck_coefficient_with_scattering_by_density_of_states_microvolt_per_K": {"300 K": [-663, -465, -269, -88], "600 K": [-747, -549, -351, -156], "900 K": [-794, -596, -398, -201]}, "seebeck_coefficient_by_axis_microvolt_per_K": {"a": {"300 K": [-728, -530, -333, -152], "600 K": [-812, -614, -416, -222], "900 K": [-845, -647, -449, -250]}, "c": {"300 K": [-720, -522, -324, -137], "600 K": [-792, -594, -396, -200], "900 K": [-830, -631, -433, -235]}}, "conductivity_over_relaxation_time_1e18_per_ohm_m_s": {"300 K": [0.008, 0.08, 0.79, 7.1], "600 K": [0.005, 0.05, 0.5, 4.5], "900 K": [0.0034, 0.034, 0.34, 3.1]}, "conductivity_over_relaxation_time_by_axis_1e18_per_ohm_m_s": {"a": {"300 K": [0.0043, 0.043, 0.43, 3.9], "600 K": [0.003, 0.029, 0.29, 2.7], "900 K": [0.0021, 0.021, 0.21, 2.0]}, "c": {"300 K": [0.015, 0.15, 1.5, 13], "600 K": [0.0092, 0.092, 0.91, 8.1], "900 K": [0.006, 0.06, 0.59, 5.5]}}, "fermi_level_above_the_conduction_band_bottom_eV": {"300 K": [-0.16, -0.1, -0.04, 0.04], "600 K": [-0.38, -0.26, -0.14, -0.01], "900 K": [-0.62, -0.44, -0.27, -0.08]}, "conductivity_mass_in_electron_masses": {"300 K": [3.5, 3.5, 3.6, 4.0], "600 K": [5.6, 5.6, 5.7, 6.3], "900 K": [8.3, 8.3, 8.4, 9.0]}, "seebeck_mass_in_electron_masses": {"300 K": [5.9, 5.9, 5.9, 5.7], "600 K": [5.4, 5.4, 5.4, 5.2], "900 K": [4.7, 4.7, 4.7, 4.5]}, "highest_power_factor_over_relaxation_time_1e10_W_per_m_K2_s": {"300 K": 15, "600 K": 20, "900 K": 18}, "doping_at_that_power_factor_per_cm3": {"300 K": 7e+20, "600 K": 1e+21, "900 K": 1e+21}, "seebeck_coefficient_at_that_power_factor_microvolt_per_K": {"300 K": -168, "600 K": -209, "900 K": -242}, "gap_of_these_bands_eV": 3.84}, "ground_state": {"method": "r²SCAN", "program": "dft", "energy_above_hull_meV_per_atom": 75, "magnetic_order": "none"}, "notes_on_the_results": {"notes": ["The bands are r²SCAN's, corrected by a fit to HSE06's own levels at 68 k-points. Near the edges the fit misses a point that is left out of it by about 20 meV, on average.", "The bands have a gap of 3.84 eV, against a gap of 1.75 eV in r²SCAN with spin–orbit coupling.", "Within 0.3 eV of their bottom, the conduction bands have minima at the zone-boundary point k = (0.5, 0.5, 0) (2 valleys) and at Γ (one valley, 0.14 eV higher). Here k is in the reciprocal axes of the conventional cell. Near the valence band's top the fit misses one of HSE06's own levels by 132 meV. Valleys with a barrier of under 15 meV between them count as one.", "The highest power factor is sought among the dopings of 10¹⁷ to 10²¹ per cm³ that give the coefficient the carriers' own sign, and leave the Fermi level within 0.5 eV of the gap. At 600 and 900 K it is still rising at one of those limits.", "The remaining notes are on the crystal's structure and ground state.", "The crystal's relaxation began in space group I222 with 11 atoms in the primitive cell, and ended within 0.03 Å of the higher symmetry of space group I422."]}, "run_times": {"this_property": ["r²SCAN+SOC single point with band energies, 4 runs (11 atoms, 72 k-points): from 10 s (bands at 11 k-points) to 18 s (bands at 72 k-points) on 16 vCPUs (AMD EPYC), summing to 57 s.", "Gaussian-process model of a hybrid's correction to the bands, 5 runs: 2 to 4 s each on 4 vCPUs, summing to 13 s.", "HSE06+SOC single point with band energies, 4 runs (11 atoms, 32 k-points, light settings): from 84 s to 1.7 min (both of those: bands at 13 k-points) on 16 vCPUs (AMD EPYC), summing to 6.2 min.", "BoltzTraP2, band interpolation and Boltzmann transport (11 atoms, 30 bands, 95 irreducible k-points): 14 s on 4 vCPUs (AMD EPYC).", "BoltzTraP2, band interpolation and search for valleys (11 atoms, 30 bands, 95 irreducible k-points): 4 s on 4 vCPUs (AMD EPYC).", "Together these used 1.9 vCPU-hours."]}}